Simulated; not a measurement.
{"series": "A free film of a compound in the phase polar orthorhombic (Pca2₁) with (001) faces, 6 layers of cations thick, in a 1×2 cell, at its crystal's own lattice, with 2 × (OH⁻ added on the polarisation's positive face and H⁺ added on its negative one) in the cell", "what_changes": "the compound", "about": "These values are gathered from the members' own records, and the series may have further members that aren't given here. A pair of members is compared in the methods that have both. The methods disagree on it if two put it in opposite orders, each by more than any stated margin, and it's otherwise too close to tell if one is within that margin. Signs are counted likewise. A percentage is null where the mean size is within the margin. Agreement between methods doesn't show that they're right.", "quantities": [{"quantity": "the mean surface energy of its two faces, against free H2O at 0 K, in J/m²", "methods_and_checks": ["Single points, in VASP unless another code is named, on r²SCAN+rVV10 structures that the learned potential PET-MAD searched, at 0 K with static nuclei. One-shot HSE06 is HSE06's energy and levels on r²SCAN+rVV10's orbitals, without self-consistency. It hasn't been checked against measurements. A search with twice the effort, from another seed, found a lower form, by over 0.02 J/m², in 3 of 34 films with an ending or moved ions that keep their phase. The largest gain was 0.09 J/m², or 8% of their mean surface energy. The records give the forms so found, but a film with no such start may have missed as much."], "members": [{"member": "HfO2", "r²SCAN+rVV10": 1.477, "r²SCAN": 1.272, "PBEsol": 1.191, "LDA": 1.314, "one-shot HSE06": 1.187, "HSE06": 1.183}, {"member": "ZrO2", "r²SCAN+rVV10": 1.328, "r²SCAN": 1.14, "PBEsol": 1.08, "LDA": 1.208, "one-shot HSE06": 1.086, "HSE06": 1.085}, {"member": "Hf0.5Zr0.5O2", "r²SCAN+rVV10": 1.385, "r²SCAN": 1.188, "PBEsol": 1.123, "LDA": 1.25, "one-shot HSE06": 1.123, "HSE06": 1.119}], "agreement": {"margin": 0.02, "all methods": {"on_each_member's_sign": {"agree": 3, "disagree": 0}, "on_each_pair's_order": {"agree": 3, "disagree": 0}}, "r²SCAN against r²SCAN+rVV10": {"on_each_member's_sign": {"agree": 3, "disagree": 0}, "on_each_pair's_order": {"agree": 3, "disagree": 0}, "mean_difference": -0.197, "mean_absolute_difference_as_percent_of_the_mean_size": 14.1, "mean_absolute_difference_in_changes_between_members_as_percent_of_their_mean_size": 11.4}, "PBEsol against r²SCAN+rVV10": {"on_each_member's_sign": {"agree": 3, "disagree": 0}, "on_each_pair's_order": {"agree": 3, "disagree": 0}, "mean_difference": -0.265, "mean_absolute_difference_as_percent_of_the_mean_size": 19.0, "mean_absolute_difference_in_changes_between_members_as_percent_of_their_mean_size": 25.5}, "LDA against r²SCAN+rVV10": {"on_each_member's_sign": {"agree": 3, "disagree": 0}, "on_each_pair's_order": {"agree": 3, "disagree": 0}, "mean_difference": -0.139, "mean_absolute_difference_as_percent_of_the_mean_size": 10.0, "mean_absolute_difference_in_changes_between_members_as_percent_of_their_mean_size": 28.9}, "one-shot HSE06 against r²SCAN+rVV10": {"on_each_member's_sign": {"agree": 3, "disagree": 0}, "on_each_pair's_order": {"agree": 3, "disagree": 0}, "mean_difference": -0.265, "mean_absolute_difference_as_percent_of_the_mean_size": 18.9, "mean_absolute_difference_in_changes_between_members_as_percent_of_their_mean_size": 32.2}, "HSE06 against r²SCAN+rVV10": {"on_each_member's_sign": {"agree": 3, "disagree": 0}, "on_each_pair's_order": {"agree": 3, "disagree": 0}, "mean_difference": -0.268, "mean_absolute_difference_as_percent_of_the_mean_size": 19.2, "mean_absolute_difference_in_changes_between_members_as_percent_of_their_mean_size": 34.2}}}, {"quantity": "the film's energy over the compound's usual crystal, against free H2O at 0 K, in meV per cation", "methods_and_checks": ["Single points, in VASP unless another code is named, on r²SCAN+rVV10 structures that the learned potential PET-MAD searched, at 0 K with static nuclei. One-shot HSE06 is HSE06's energy and levels on r²SCAN+rVV10's orbitals, without self-consistency. It hasn't been checked against measurements. A search with twice the effort, from another seed, found a lower form, by over 0.02 J/m², in 3 of 34 films with an ending or moved ions that keep their phase. The largest gain was 0.09 J/m², or 8% of their mean surface energy. The records give the forms so found, but a film with no such start may have missed as much."], "members": [{"member": "HfO2", "r²SCAN+rVV10": 447.5, "r²SCAN": 408.2, "PBEsol": 384.5, "LDA": 406.8, "one-shot HSE06": 395.5, "HSE06": 394.8}, {"member": "ZrO2", "r²SCAN+rVV10": 403.5, "r²SCAN": 366.4, "PBEsol": 352.3, "LDA": 375.5, "one-shot HSE06": 363.9, "HSE06": 364.0}, {"member": "Hf0.5Zr0.5O2", "r²SCAN+rVV10": 420.3, "r²SCAN": 382.2, "PBEsol": 364.8, "LDA": 387.6, "one-shot HSE06": 375.6, "HSE06": 375.0}], "agreement": {"margin": 3.0, "all methods": {"on_each_member's_sign": {"agree": 3, "disagree": 0}, "on_each_pair's_order": {"agree": 3, "disagree": 0}}, "r²SCAN against r²SCAN+rVV10": {"on_each_member's_sign": {"agree": 3, "disagree": 0}, "on_each_pair's_order": {"agree": 3, "disagree": 0}, "mean_difference": -38.2, "mean_absolute_difference_as_percent_of_the_mean_size": 9.0, "mean_absolute_difference_in_changes_between_members_as_percent_of_their_mean_size": 5.0}, "PBEsol against r²SCAN+rVV10": {"on_each_member's_sign": {"agree": 3, "disagree": 0}, "on_each_pair's_order": {"agree": 3, "disagree": 0}, "mean_difference": -56.6, "mean_absolute_difference_as_percent_of_the_mean_size": 13.3, "mean_absolute_difference_in_changes_between_members_as_percent_of_their_mean_size": 26.8}, "LDA against r²SCAN+rVV10": {"on_each_member's_sign": {"agree": 3, "disagree": 0}, "on_each_pair's_order": {"agree": 3, "disagree": 0}, "mean_difference": -33.8, "mean_absolute_difference_as_percent_of_the_mean_size": 8.0, "mean_absolute_difference_in_changes_between_members_as_percent_of_their_mean_size": 28.9}, "one-shot HSE06 against r²SCAN+rVV10": {"on_each_member's_sign": {"agree": 3, "disagree": 0}, "on_each_pair's_order": {"agree": 3, "disagree": 0}, "mean_difference": -45.4, "mean_absolute_difference_as_percent_of_the_mean_size": 10.7, "mean_absolute_difference_in_changes_between_members_as_percent_of_their_mean_size": 28.2}, "HSE06 against r²SCAN+rVV10": {"on_each_member's_sign": {"agree": 3, "disagree": 0}, "on_each_pair's_order": {"agree": 3, "disagree": 0}, "mean_difference": -45.8, "mean_absolute_difference_as_percent_of_the_mean_size": 10.8, "mean_absolute_difference_in_changes_between_members_as_percent_of_their_mean_size": 30.0}}}, {"quantity": "the film's gap, in eV", "methods_and_checks": ["Single points, in VASP unless another code is named, on r²SCAN+rVV10 structures that the learned potential PET-MAD searched, at 0 K with static nuclei. One-shot HSE06 is HSE06's energy and levels on r²SCAN+rVV10's orbitals, without self-consistency. The crystals' ionisation energies in HSE06, one-shot or self-consistent, against 9 from photoemission on oxides and GaN: 7% off on average (our mark is 10%), and 3 are too large in size; the changes between them are 71% off (mark 50%), and 24 of 27 go the right way. This missed our marks. A search with twice the effort, from another seed, found a lower form, by over 0.02 J/m², in 3 of 34 films with an ending or moved ions that keep their phase. The largest gain was 0.09 J/m², or 8% of their mean surface energy. The records give the forms so found, but a film with no such start may have missed as much. With hydrogen on the faces, the levels depend on which of several nearly tied arrangements is lowest. In 33 of our first 94 watered films with several forms, those within 0.1 eV of each other differed by over 0.5 eV in the vacuum's step, and by up to 1.9 eV, or 30% of an ionisation energy. One-shot gaps are wider than self-consistent ones by 10% in TiO2, 32% in CeO2, and within 5% of them in our other compounds that had both."], "members": [{"member": "HfO2", "r²SCAN+rVV10": 4.19, "one-shot HSE06": 5.26, "HSE06": 5.07}, {"member": "ZrO2", "r²SCAN+rVV10": 4.14, "one-shot HSE06": 5.34, "HSE06": 5.17}, {"member": "Hf0.5Zr0.5O2", "r²SCAN+rVV10": 4.21, "one-shot HSE06": 5.33, "HSE06": 5.15}], "agreement": {"margin": 0.05, "all methods": {"on_each_member's_sign": {"agree": 3, "disagree": 0}, "on_each_pair's_order": {"agree": 0, "disagree": 0, "too_close_to_tell": 3}}, "one-shot HSE06 against r²SCAN+rVV10": {"on_each_member's_sign": {"agree": 3, "disagree": 0}, "on_each_pair's_order": {"agree": 0, "disagree": 0, "too_close_to_tell": 3}, "mean_difference": 1.13, "mean_absolute_difference_as_percent_of_the_mean_size": 27.0, "mean_absolute_difference_in_changes_between_members_as_percent_of_their_mean_size": null}, "HSE06 against r²SCAN+rVV10": {"on_each_member's_sign": {"agree": 3, "disagree": 0}, "on_each_pair's_order": {"agree": 0, "disagree": 0, "too_close_to_tell": 3}, "mean_difference": 0.95, "mean_absolute_difference_as_percent_of_the_mean_size": 22.7, "mean_absolute_difference_in_changes_between_members_as_percent_of_their_mean_size": null}}}, {"quantity": "the crystal's ionisation energy through the film's faces, as their mean, in eV", "methods_and_checks": ["Single points, in VASP unless another code is named, on r²SCAN+rVV10 structures that the learned potential PET-MAD searched, at 0 K with static nuclei. One-shot HSE06 is HSE06's energy and levels on r²SCAN+rVV10's orbitals, without self-consistency. The crystals' ionisation energies in HSE06, one-shot or self-consistent, against 9 from photoemission on oxides and GaN: 7% off on average (our mark is 10%), and 3 are too large in size; the changes between them are 71% off (mark 50%), and 24 of 27 go the right way. This missed our marks. A search with twice the effort, from another seed, found a lower form, by over 0.02 J/m², in 3 of 34 films with an ending or moved ions that keep their phase. The largest gain was 0.09 J/m², or 8% of their mean surface energy. The records give the forms so found, but a film with no such start may have missed as much. With hydrogen on the faces, the levels depend on which of several nearly tied arrangements is lowest. In 33 of our first 94 watered films with several forms, those within 0.1 eV of each other differed by over 0.5 eV in the vacuum's step, and by up to 1.9 eV, or 30% of an ionisation energy. One-shot gaps are wider than self-consistent ones by 10% in TiO2, 32% in CeO2, and within 5% of them in our other compounds that had both."], "members": [{"member": "HfO2", "r²SCAN+rVV10": 6.34, "one-shot HSE06": 7.09, "HSE06": 7.05}, {"member": "ZrO2", "r²SCAN+rVV10": 6.28, "one-shot HSE06": 7.03, "HSE06": 6.98}, {"member": "Hf0.5Zr0.5O2", "r²SCAN+rVV10": 6.31, "one-shot HSE06": 7.06, "HSE06": 7.0}], "agreement": {"margin": 0.05, "all methods": {"on_each_member's_sign": {"agree": 3, "disagree": 0}, "on_each_pair's_order": {"agree": 1, "disagree": 0, "too_close_to_tell": 2}}, "one-shot HSE06 against r²SCAN+rVV10": {"on_each_member's_sign": {"agree": 3, "disagree": 0}, "on_each_pair's_order": {"agree": 1, "disagree": 0, "too_close_to_tell": 2}, "mean_difference": 0.75, "mean_absolute_difference_as_percent_of_the_mean_size": 11.9, "mean_absolute_difference_in_changes_between_members_as_percent_of_their_mean_size": null}, "HSE06 against r²SCAN+rVV10": {"on_each_member's_sign": {"agree": 3, "disagree": 0}, "on_each_pair's_order": {"agree": 1, "disagree": 0, "too_close_to_tell": 2}, "mean_difference": 0.7, "mean_absolute_difference_as_percent_of_the_mean_size": 11.1, "mean_absolute_difference_in_changes_between_members_as_percent_of_their_mean_size": null}}}, {"quantity": "the mean surface stress, in N/m", "methods_and_checks": ["Single points, in VASP unless another code is named, on r²SCAN+rVV10 structures that the learned potential PET-MAD searched, at 0 K with static nuclei. One-shot HSE06 is HSE06's energy and levels on r²SCAN+rVV10's orbitals, without self-consistency. It hasn't been checked against measurements. A search with twice the effort, from another seed, found a lower form, by over 0.02 J/m², in 3 of 34 films with an ending or moved ions that keep their phase. The largest gain was 0.09 J/m², or 8% of their mean surface energy. The records give the forms so found, but a film with no such start may have missed as much."], "members": [{"member": "HfO2", "r²SCAN+rVV10": 1.25}, {"member": "ZrO2", "r²SCAN+rVV10": 1.29}, {"member": "Hf0.5Zr0.5O2", "r²SCAN+rVV10": 1.26}]}, {"quantity": "the vacuum's level beside the polarisation's negative face, over that beside its positive one, in eV", "methods_and_checks": ["Single points, in VASP unless another code is named, on r²SCAN+rVV10 structures that the learned potential PET-MAD searched, at 0 K with static nuclei. One-shot HSE06 is HSE06's energy and levels on r²SCAN+rVV10's orbitals, without self-consistency. It hasn't been checked against measurements. A search with twice the effort, from another seed, found a lower form, by over 0.02 J/m², in 3 of 34 films with an ending or moved ions that keep their phase. The largest gain was 0.09 J/m², or 8% of their mean surface energy. The records give the forms so found, but a film with no such start may have missed as much. With hydrogen on the faces, the levels depend on which of several nearly tied arrangements is lowest. In 33 of our first 94 watered films with several forms, those within 0.1 eV of each other differed by over 0.5 eV in the vacuum's step, and by up to 1.9 eV, or 30% of an ionisation energy."], "members": [{"member": "HfO2", "r²SCAN+rVV10": -1.07, "r²SCAN": -1.07, "PBEsol": -1.03, "LDA": -1.05}, {"member": "ZrO2", "r²SCAN+rVV10": -0.9, "r²SCAN": -0.9, "PBEsol": -0.88, "LDA": -0.91}, {"member": "Hf0.5Zr0.5O2", "r²SCAN+rVV10": -0.95, "r²SCAN": -0.95, "PBEsol": -0.92, "LDA": -0.94}], "agreement": {"margin": 0.05, "all methods": {"on_each_member's_sign": {"agree": 3, "disagree": 0}, "on_each_pair's_order": {"agree": 2, "disagree": 0, "too_close_to_tell": 1}}, "r²SCAN against r²SCAN+rVV10": {"on_each_member's_sign": {"agree": 3, "disagree": 0}, "on_each_pair's_order": {"agree": 2, "disagree": 0, "too_close_to_tell": 1}, "mean_difference": 0.0, "mean_absolute_difference_as_percent_of_the_mean_size": 0.0, "mean_absolute_difference_in_changes_between_members_as_percent_of_their_mean_size": 0.0}, "PBEsol against r²SCAN+rVV10": {"on_each_member's_sign": {"agree": 3, "disagree": 0}, "on_each_pair's_order": {"agree": 2, "disagree": 0, "too_close_to_tell": 1}, "mean_difference": 0.03, "mean_absolute_difference_as_percent_of_the_mean_size": 3.1, "mean_absolute_difference_in_changes_between_members_as_percent_of_their_mean_size": 11.8}, "LDA against r²SCAN+rVV10": {"on_each_member's_sign": {"agree": 3, "disagree": 0}, "on_each_pair's_order": {"agree": 2, "disagree": 0, "too_close_to_tell": 1}, "mean_difference": 0.00667, "mean_absolute_difference_as_percent_of_the_mean_size": 1.4, "mean_absolute_difference_in_changes_between_members_as_percent_of_their_mean_size": 17.6}}}, {"quantity": "the polar shift in the film's middle, as a percentage of the crystal's", "methods_and_checks": ["Single points, in VASP unless another code is named, on r²SCAN+rVV10 structures that the learned potential PET-MAD searched, at 0 K with static nuclei. One-shot HSE06 is HSE06's energy and levels on r²SCAN+rVV10's orbitals, without self-consistency. It hasn't been checked against measurements. A search with twice the effort, from another seed, found a lower form, by over 0.02 J/m², in 3 of 34 films with an ending or moved ions that keep their phase. The largest gain was 0.09 J/m², or 8% of their mean surface energy. The records give the forms so found, but a film with no such start may have missed as much. With hydrogen on the faces, the levels depend on which of several nearly tied arrangements is lowest. In 33 of our first 94 watered films with several forms, those within 0.1 eV of each other differed by over 0.5 eV in the vacuum's step, and by up to 1.9 eV, or 30% of an ionisation energy."], "members": [{"member": "HfO2", "r²SCAN+rVV10": 109.0}, {"member": "ZrO2", "r²SCAN+rVV10": 109.0}, {"member": "Hf0.5Zr0.5O2", "r²SCAN+rVV10": 109.0}]}]}